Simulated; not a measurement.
{"formula": "La2ZnSnS5", "space_group": "Cmc2_1", "property": "Seebeck coefficient against doping and temperature", "of": {"carriers": "holes"}, "method": {"name": "Boltzmann equation at a constant relaxation time, on r²SCAN's bands with spin–orbit coupling", "program": "The DFT code and BoltzTraP2 26.3.1", "known_error": "In our tests on 18 doped crystals with gaps under 1 eV in r²SCAN, it missed 76 measured coefficients by 24 μV/K in the median, and nine in ten by under 100. Our checks add no k-points between the lines that a note describes, so a value can occasionally be off by several times what they show, above all where many bands cross near an edge, as in a supercell."}, "notes": ["Each mass is that of one parabolic band with as many holes and the same conductivity or Seebeck coefficient. Those are of the holes alone, and count the undoped crystal's own among them.", "The values without an axis are for grains of all orientations side by side.", "While one sign of carrier conducts, the coefficient depends on how the relaxation time changes with energy, and not on its length. The second set of values has scattering in proportion to the density of states, which in doped crystals missed measurements by more, nearly always falling short, and sometimes had the wrong sign.", "The highest power factor is sought among the dopings of 10¹⁷ to 10²¹ per cm³ that give the coefficient the carriers' own sign, and leave the Fermi level within 0.5 eV of the gap.", "Doping only moves the Fermi level in the static crystal's bands, which is crude at 10²¹ per cm³. Phonon drag and polarons are left out, and whether the crystal can be so doped or so heated isn't calculated."], "caution": "Some of these results are doubtful; see the notes after them.", "structure": {"cell": {"a": 4.027, "b": 17.58, "c": 11.782}, "sites": [["La", "4a", 0, 0.1093, 0], ["La", "4a", 0, 0.1255, 0.38], ["Zn", "4a", 0, 0.4478, 0.2332], ["Sn", "4a", 0, 0.2056, 0.6729], ["S", "4a", 0, 0.0409, 0.6325], ["S", "4a", 0, 0.2869, 0.004], ["S", "4a", 0, 0.3255, 0.3396], ["S", "4a", 0, 0.3623, 0.6848], ["S", "4a", 0, 0.4937, 0.9102]], "relaxed_in": "r²SCAN", "starting_structure": "a calculated one from the Alexandria database"}, "values": {"net_doping_per_cm3": [1e+18, 1e+19, 1e+20, 1e+21], "seebeck_coefficient_microvolt_per_K": {"300 K": [550, 354, 172, 62], "600 K": [650, 459, 268, 110], "900 K": [121, 477, 320, 141]}, "seebeck_coefficient_with_scattering_by_density_of_states_microvolt_per_K": {"300 K": [486, 291, 114, 6], "600 K": [569, 383, 192, 45], "900 K": [-137, 370, 250, 87]}, "seebeck_coefficient_by_axis_microvolt_per_K": {"a": {"300 K": [546, 349, 167, 41], "600 K": [627, 442, 248, 80], "900 K": [-112, 418, 294, 111]}, "b": {"300 K": [550, 354, 172, 78], "600 K": [664, 470, 280, 131], "900 K": [364, 515, 338, 160]}, "c": {"300 K": [553, 357, 177, 64], "600 K": [656, 464, 272, 111], "900 K": [200, 489, 324, 142]}}, "conductivity_over_relaxation_time_1e18_per_ohm_m_s": {"300 K": [0.028, 0.28, 2.6, 19], "600 K": [0.023, 0.23, 2.2, 17], "900 K": [0.066, 0.19, 1.8, 15]}, "conductivity_over_relaxation_time_by_axis_1e18_per_ohm_m_s": {"a": {"300 K": [0.027, 0.27, 2.5, 16], "600 K": [0.02, 0.2, 1.9, 13], "900 K": [0.075, 0.16, 1.4, 10]}, "b": {"300 K": [0.023, 0.23, 2.2, 17], "600 K": [0.02, 0.2, 1.9, 16], "900 K": [0.048, 0.18, 1.7, 15]}, "c": {"300 K": [0.033, 0.33, 3.2, 25], "600 K": [0.028, 0.28, 2.7, 22], "900 K": [0.076, 0.24, 2.3, 19]}}, "undoped_seebeck_coefficient_microvolt_per_K": {"600 K": -25, "900 K": -55}, "undoped_seebeck_coefficient_with_scattering_by_density_of_states_microvolt_per_K": {"600 K": -277, "900 K": -272}, "undoped_seebeck_coefficient_by_axis_microvolt_per_K": {"a": {"600 K": -269, "900 K": -265}, "b": {"600 K": 227, "900 K": 221}, "c": {"600 K": null, "900 K": null}}, "undoped_conductivity_over_relaxation_time_1e18_per_ohm_m_s": {"600 K": 0.0029, "900 K": 0.066}, "undoped_conductivity_over_relaxation_time_by_axis_1e18_per_ohm_m_s": {"a": {"600 K": 0.0036, "900 K": 0.083}, "b": {"600 K": 0.0019, "900 K": 0.042}, "c": {"600 K": 0.0031, "900 K": 0.072}}, "undoped_carriers_of_each_sign_per_cm3": {"600 K": 6e+16, "900 K": 1.5e+18}, "fermi_level_below_the_valence_band_top_eV": {"300 K": [-0.1, -0.04, 0.04, 0.18], "600 K": [-0.26, -0.14, -0.02, 0.16], "900 K": [-0.4, -0.28, -0.09, 0.12]}, "conductivity_mass_in_electron_masses": {"300 K": [1.0, 1.0, 1.1, 1.5], "600 K": [1.2, 1.2, 1.3, 1.6], "900 K": [1.5, 1.5, 1.6, 1.9]}, "seebeck_mass_in_electron_masses": {"300 K": [1.6, 1.6, 1.6, 2.1], "600 K": [1.8, 1.8, 1.8, 2.0], "900 K": [1.8, 1.9, 1.9, 1.9]}, "highest_power_factor_over_relaxation_time_1e10_W_per_m_K2_s": {"300 K": 8.3, "600 K": 22, "900 K": 31}, "doping_at_that_power_factor_per_cm3": {"300 K": 2e+20, "600 K": 5e+20, "900 K": 7e+20}, "seebeck_coefficient_at_that_power_factor_microvolt_per_K": {"300 K": 122, "600 K": 146, "900 K": 172}, "gap_of_these_bands_eV": 0.79}, "ground_state": {"method": "r²SCAN", "program": "dft", "energy_above_hull_meV_per_atom": 83, "magnetic_order": "none"}, "notes_on_the_results": {"notes": ["The undoped crystal's own electrons and holes change the coefficient by 10 μV/K or more up to 10¹⁹ per cm³ at 900 K, and the second set's often at heavier doping and lower temperature too. Those values hang on the gap, and on giving electrons and holes the same relaxation time. r²SCAN usually makes a gap too narrow. HSE06 gives these bands a gap of 1.09 eV.", "The bands have a gap of 0.79 eV, against a gap of 0.80 eV without spin–orbit coupling. r²SCAN puts empty f bands too low and filled ones too high, so these results would be unreliable if the narrow f bands of La lay near a band edge, which this calculation doesn't tell.", "Within 0.3 eV of their top, the valence bands have maxima at a point near k = (0.28, 0.99, 0) (2 valleys) and at a point near k = (0.19, 1, 0.5) (2 valleys, in one spin–orbit branch, 0.23 eV lower). Here k is in the reciprocal axes of the conventional cell. Valleys with a barrier of under 15 meV between them count as one. Where the coupling parts the spins, a valley that is named for a point may lie beside it. Where two bands cross, the interpolation can make the crossing look like a valley.", "The sums count the calculated bands' states within 1.2 eV of the band edges, with BoltzTraP2's limit on the Fermi function's argument (fd._FD_XMAX) set to 60. For the second set, our script finds the mean squared velocity at each energy in bins of 0.005 meV, on up to eight randomly shifted k-meshes.", "BoltzTraP2 interpolated the bands from 361 k-points that symmetry leaves distinct, and misses further points near the edges by about 1 meV. The crystal's lattice planes lie up to 11.8 Å apart, so each k-point near a band edge was put on a line of 12 across the zone, at right angles to those planes. As a check, the sums were repeated with lines of half as many, and with a Fourier series that is smoother from one line to the next, each time with other random shifts. That changes the given tables of Seebeck coefficients and conductivities by 5% or less, with a coefficient's size taken as at least 86 μV/K and at most 500. Any that it changes by over 5%, or doesn't give, is null, as is an axis's coefficient wherever its conductivity is. So is any mass or power factor that rests on one, or itself changes by over 10%, or whose best doping isn't settled.", "The undoped values hang on the gap, and the coefficient above all on the assumption that electrons and holes have the same relaxation time. At 600 K they hold only for a perfect crystal, since a real one's defects can outnumber so few carriers. At 300 K so few carriers cross the gap that they aren't given.", "The remaining notes are on the crystal's structure and ground state.", "At its size, the gap in r²SCAN is typically 20 to 40% too narrow, by our tests, and can be under half the real one."]}, "run_times": {"this_property": ["r²SCAN+SOC single point with band energies, 3 runs (18 atoms, 81 k-points): from 54 s (bands at 9 k-points) to 4.9 min (bands at 28 k-points) on 16 vCPUs (Intel Xeon), summing to 8.9 min.", "r²SCAN+SOC single point with band energies (18 atoms, 81 k-points, bands at 221 k-points): 5.9 min on 16 vCPUs (Intel Xeon).", "BoltzTraP2, band interpolation and Boltzmann transport, 3 runs (18 atoms, 20 bands): from 15 s (361 irreducible k-points) to 18 s (206 irreducible k-points) on 4 vCPUs (Intel Xeon), summing to 50 s.", "BoltzTraP2, band interpolation and search for valleys (18 atoms, 20 bands, 146 irreducible k-points): 2 s on 4 vCPUs (Intel Xeon).", "Together these used 4.0 vCPU-hours."]}}